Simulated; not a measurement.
{"formula": "ZrPo", "space_group": "P6_3/mmc", "property": "orbital make-up of the electronic states", "method": {"name": "r²SCAN, with Löwdin's projections of the states", "program": "our DFT code", "known_error": "In our tests on 61 crystals, our DFT code and VASP agreed within 0.05 eV on a centre and 1 point on a share nine times in ten, but another choice of orbitals often changes a share by 10 to 60% of itself, and typically moves a centre by 0.1 eV, or by 0.3 for an early metal's d and 0.7 for a metal's p."}, "notes": ["Our DFT code projects the states on free atoms' orbitals, made orthogonal by Löwdin's method, and our own script averages over energy, so counts and shares are approximate.", "A shell's centre is the mean energy of the middle 80% of its filled states, over all its element's atoms, and its marks are the means around their 10% and 90% points. Its count includes its share of the bonds, so a formally empty shell has one too.", "Energies are from the Fermi level, and states are counted down to −17 eV. A shell may have gaps between its marks, so its centre is a mean and needn't be a level. Weight in a distant band can pull a mark far out, and the centre too.", "Densities of states are of both spins, and are converged to about 5%, except beside narrow peaks and in dips. Those at the Fermi level are averaged over about 0.1 eV, so beside a steep edge they take in its tail.", "The rest of the states lies in shells that aren't named, such as most elements' outer s, or in no orbital, as between the atoms. Most metals' empty p shells aren't projected on, so their neighbours' counts and shares take in part of that weight.", "These states are calculated without spin–orbit coupling, which would split Po 6p.", "The remaining notes are on the crystal's structure and ground state.", "A real form can lie above another if it is made at high pressure or temperature. DFT can also misrank two forms, as r²SCAN puts rutile above anatase, and hcp Co above bcc.", "Nearly all the compounds of Po from which the hull is built are copies of like elements' compounds, so a missing competing phase is likelier than usual."], "caution": "The crystal's structure or ground state is in some doubt; see the notes after the results.", "values": {"filled_shells": {"Zr 4d": {"electrons_per_atom": 3.3, "centre_eV": -2.29, "lower_mark_eV": -6.5, "upper_mark_eV": -0.5}, "Po 6p": {"electrons_per_atom": 4.2, "centre_eV": -4.32, "lower_mark_eV": -6.0, "upper_mark_eV": -2.4}}, "states_at_the_fermi_level_per_eV_per_atom": 0.33, "mean_states_per_eV_per_atom_in_ranges_from_the_fermi_level": {"−1.5 to 0 eV": 0.64, "−0.3 to 0 eV": 0.26, "0 to 0.3 eV": 0.48, "0 to 1.5 eV": 0.98}, "shares_at_the_fermi_level_percent": {"Zr 4d": 89, "Po 6p": 5, "the rest": 6}, "states_at_the_fermi_level_per_eV_per_atom_of_its_element": {"Zr 4d": 0.59, "Po 6p": 0.031}}, "structure": {"cell": {"a": 3.837, "c": 8.207}, "sites": [["Zr", "2a", 0, 0, 0], ["Po", "2c", "1/3", "2/3", 0.25]], "relaxed_in": "r²SCAN", "starting_structure": "a measured one from the Crystallography Open Database"}, "ground_state": {"method": "r²SCAN", "program": "our DFT code", "energy_above_hull_meV_per_atom": 212, "magnetic_order": "none"}, "notes_on_the_results": {"notes": ["Within 1.5 eV of the Fermi level the density of states, per eV and atom and averaged over about 0.1 eV, is highest (1.39) at the upper end of that range. Within 1.5 eV of the Fermi level it is lowest (0.25) at −0.10 eV.", "The remaining notes are on the crystal's structure and ground state.", "The crystal's relaxation moved far from the starting structure.", "Its volume ends 8% larger and its cell's c ends 19% longer than in the measured structure from which it began, which is beyond the usual error.", "The crystal lies 212 meV per atom above another structure of this formula, one built by analogy with a form of ZrS, in space group P4/nmm."]}, "run_times": {"this_property": ["Our DFT code, r²SCAN single point with density of states (4 atoms, 605 k-points, 3,200-point k-mesh for the density of states): 20 s on 4 vCPUs (AMD EPYC)."]}}